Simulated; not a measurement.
{"subject": "AlN with B on 2.78% of the Al sites (1.3×10²¹ cm⁻³)", "series": ["Dopants on 2.78% of the Al sites of AlN (1.3×10²¹ cm⁻³)", "B on Al in AlN"], "host": {"name": "AlN", "space_group": "P6_3mc", "conventional_vectors_ang": {"a": [3.107, 0.0, 0.0], "b": [-1.554, 2.691, 0.0], "c": [0.0, 0.0, 4.979]}, "about": "Its lattice was relaxed beforehand in our DFT code, with r²SCAN.", "conduction_edge_at": "Γ", "valence_edge_at": "Γ"}, "cell": {"about": "One neutral dopant in a periodic cell with the undoped lattice, so the dopants form an ordered array, all of them substitutional, with no pairs, clusters or compensating defects. It doesn't show whether so much can be dissolved, or how much of it would be active in a real sample. In particular, one neutral dopant can't form a negative DX centre by taking another's electron.", "formula": "Al35N36B", "nearest_dopants_apart_ang": 9.3, "vectors_ang": [[4.661, -8.072, 0.0], [-9.321, 0.0, 0.0], [0.0, 0.0, -9.958]]}, "structure": {"method": "r²SCAN in VASP 6.6.1 (our patched build), on a k-mesh of 3×3×3, through Γ, with our own optimiser. PBEsol first relaxed 6 starts with no symmetry in a cell of 72 atoms: the dopant on its site, with its neighbours moved out or in, with a bond broken in either of two ways, and shaken. r²SCAN then relaxed the lowest few there, each with the symmetry that it nearly had, and the best once more with no symmetry and a bond stretched. A form with less symmetry is taken only if it's lower by about 0.03 eV. In r²SCAN, a dopant whose valence differs from the replaced atom's began with a moment, and unless one is given lost it, or was lower without it. A hybrid's own relaxation, which wasn't run, might trap a carrier that this leaves free.", "site": "Al site, beside 4 N", "point_group": "3m", "keeps_the_site's_symmetry": true, "dopant's_move_ang": 0.04, "bonds_ang": ["N 1.653", "N 1.698", "N 1.698", "N 1.698"], "the_replaced_atom's_bonds_ang": ["N 1.888", "N 1.888", "N 1.888", "N 1.900"], "atoms_near_the_dopant_ang": ["B 0.000 0.000 0.000", "N 0.000 0.000 1.653", "N 1.387 -0.801 -0.562", "N -1.387 -0.801 -0.562", "N 0.000 1.602 -0.562", "Al 1.538 -0.888 2.385", "Al -1.538 -0.888 2.385", "Al 0.000 1.776 2.385", "Al 1.515 -0.875 -2.491", "Al -1.515 -0.875 -2.491", "Al 0.000 1.749 -2.491", "Al -3.069 0.015 -0.039", "Al 3.069 0.015 -0.039", "Al 1.522 -2.665 -0.039", "Al -1.521 -2.665 -0.039", "Al -1.547 2.650 -0.039", "Al 1.547 2.650 -0.039", "N 0.000 0.000 -3.157", "N -3.109 0.004 1.854", "N 3.109 0.004 1.854", "N 1.551 -2.695 1.854", "N -1.551 -2.695 1.854", "N -1.558 2.691 1.854", "N 1.558 2.691 1.854", "N 0.000 -3.593 -0.636", "N -3.111 1.796 -0.636", "N 3.111 1.796 -0.636"]}, "lattice_strain": {"method": "r²SCAN in VASP 6.6.1 (our patched build): the doped cell's stress, less the undoped cell's and corrected for the plane waves' cutoff and the forces left on its atoms, over the host's stiffness. This is the strain that would free the cell, to first order, averaged over the dopant's orientations. It includes the free carriers' own effect. The bands below are at the undoped lattice, and the gap's further change is the undoped host's under this strain, in r²SCAN.", "known_error": "Against measured lattices, for 17 dopants in Si, Ge, diamond, GaAs, GaSb and two oxides, the median error in the strain over the dopants' density was 0.25 Å³, or 9%, with every sign right, which passed our check. In those oxides, Nb's in SrTiO₃ was 1% too large, and Sn's in In₂O₃ 37% too small. It has no layered host.", "mean_linear_strain_percent": -0.432, "by_axis_percent": {"across c": -0.426, "along c": -0.443}, "linear_strain_over_the_dopants'_density_ang3": -3.23, "gap's_further_change_eV": 0.118}, "bands": {"method": "Each method is a self-consistent run in VASP 6.6.1 (our patched build) on the structure above, with a Gaussian smearing of 0.08 eV and no spin–orbit coupling. Our own script unfolds its orbitals by projecting them on the host's Bloch states. A doped cell's band edge is where most of the weight of the host's edge state has gone, so the dopant's own states may lie in the gap beyond it. Where the dopant splits degenerate states, an edge or valley is the mean of those that fold onto one k-point of the cell. Changes are from the same cell with no dopant, and an edge's own shift is against the mean potential at the cores of the host's atoms beyond the dopant's neighbours. A share on an atom is that of the weight within all the atoms' spheres. Carriers count as free where over half of their orbital (or 35%, if that gives a whole number of them) lies on the host's few states nearest the edge, or nearly all on its nearest dozen, and the edge itself holds some. Two filled orbitals that share one such state evenly count as one. The plane waves reach 430 eV, with the PAW files Al_GW, B_GW and N_GW. The array folds host states near the conduction edge onto each other, and the dopant's self-consistent potential mixes them. The scattering potential is the root-mean-square matrix element between those that first become nearly level, about 0.80 eV from the edge and 0.63 Å⁻¹ apart, times the cell's volume. Where a second band is nearly level at the same wavevector, the mean includes the element with it too, which may be zero by symmetry. In the Born approximation the rate of scattering between them goes as its square. It isn't a mobility, and says nothing of scattering between other states. It's left out where the dopant mixes them strongly with further levels.", "known_error": "For 11 isovalent dopants in tetrahedral hosts and In₂O₃, HSE06's change of gap, with the lattice free, always had the measured sign, and a median error of 0.02 eV, or 18% (15 to 34% in the meta-GGAs). It missed our check on the differences between one host's dopants. In our tests on F in ZnO and Al in Si, a cutoff of 620 eV with finer grids moved the meta-GGAs' change of gap, Fermi level and mass by at most 1%. For Al in 54 atoms of Si, a finer k-mesh moved HSE06's by 3%, 1% and under 1%. The array's shape matters. For 147 dopants in two shapes of cell, scaled to one concentration, r²SCAN's change of gap differed by a median of 0.012 eV (28% of it), and for one in ten by over 0.04 eV, or more than its own size.", "HSE06, a screened hybrid": {"k_mesh": "2×2×2, shifted off Γ", "spin": "It was run without spin.", "outcome": "It gives no free carriers.", "undoped_gap_eV": 5.582, "gap_change_eV": -0.125, "conduction_edge": {"shift_eV": -0.057, "weight_kept_percent": 94, "on_the_dopant_percent": 2.2}, "valence_edge": {"shift_eV": 0.068, "weight_kept_percent": 98, "on_the_dopant_percent": 0.3}, "gap_between_the_cell's_filled_and_empty_bands_at_the_k_points_run_eV": 5.457, "conduction_band_at_the_level_that_one_electron_for_each_dopant_would_reach": {"slope_over_the_undoped_band's": 0.9, "at_each_pair_of_k_points": [0.98, 0.93, 0.93, 0.84], "with_only_the_seven_nearest_put_down_to_the_array": 0.85, "with_the_array's_own_slowing": 0.75, "weight_kept_percent": 86, "on_the_dopant_percent": 4.5, "mostly_in_its_shell": "s", "on_the_replaced_atom_when_undoped_percent": 1.8}, "scattering_potential_for_electrons_eV_ang3": 38.0}, "r²SCAN, a meta-GGA": {"k_mesh": "6×6×6, shifted off Γ", "spin": "It was run without spin.", "outcome": "It gives no free carriers.", "undoped_gap_eV": 4.882, "gap_change_eV": -0.129, "conduction_edge": {"shift_eV": -0.063, "weight_kept_percent": 94, "on_the_dopant_percent": 2.3}, "valence_edge": {"shift_eV": 0.066, "weight_kept_percent": 98, "on_the_dopant_percent": 0.3}, "gap_between_the_cell's_filled_and_empty_bands_at_the_k_points_run_eV": 4.753, "conduction_band_at_the_level_that_one_electron_for_each_dopant_would_reach": {"slope_over_the_undoped_band's": 0.9, "at_each_pair_of_k_points": [0.98, 0.93, 0.92, 0.85], "with_only_the_seven_nearest_put_down_to_the_array": 0.85, "with_the_array's_own_slowing": 0.74, "weight_kept_percent": 82, "on_the_dopant_percent": 5.2, "mostly_in_its_shell": "s", "on_the_replaced_atom_when_undoped_percent": 1.8}, "scattering_potential_for_electrons_eV_ang3": 39.0}, "TASK, a meta-GGA made for band gaps": {"k_mesh": "6×6×6, shifted off Γ", "spin": "It was run without spin.", "outcome": "It gives no free carriers.", "undoped_gap_eV": 5.876, "gap_change_eV": -0.156, "conduction_edge": {"shift_eV": -0.079, "weight_kept_percent": 92, "on_the_dopant_percent": 2.9}, "valence_edge": {"shift_eV": 0.077, "weight_kept_percent": 98, "on_the_dopant_percent": 0.3}, "gap_between_the_cell's_filled_and_empty_bands_at_the_k_points_run_eV": 5.719, "conduction_band_at_the_level_that_one_electron_for_each_dopant_would_reach": {"slope_over_the_undoped_band's": 0.9, "at_each_pair_of_k_points": [0.99, 0.93, 0.92, 0.84], "with_only_the_seven_nearest_put_down_to_the_array": 0.84, "with_the_array's_own_slowing": 0.71, "weight_kept_percent": 79, "on_the_dopant_percent": 6.0, "mostly_in_its_shell": "s", "on_the_replaced_atom_when_undoped_percent": 1.8}, "scattering_potential_for_electrons_eV_ang3": 44.0}, "LAK, a meta-GGA made for gaps and bonding": {"k_mesh": "6×6×6, shifted off Γ", "spin": "It was run without spin.", "outcome": "It gives no free carriers.", "undoped_gap_eV": 5.365, "gap_change_eV": -0.145, "conduction_edge": {"shift_eV": -0.077, "weight_kept_percent": 93, "on_the_dopant_percent": 2.7}, "valence_edge": {"shift_eV": 0.068, "weight_kept_percent": 98, "on_the_dopant_percent": 0.3}, "gap_between_the_cell's_filled_and_empty_bands_at_the_k_points_run_eV": 5.22, "conduction_band_at_the_level_that_one_electron_for_each_dopant_would_reach": {"slope_over_the_undoped_band's": 0.89, "at_each_pair_of_k_points": [0.98, 0.92, 0.92, 0.83], "with_only_the_seven_nearest_put_down_to_the_array": 0.84, "with_the_array's_own_slowing": 0.72, "weight_kept_percent": 80, "on_the_dopant_percent": 5.7, "mostly_in_its_shell": "s", "on_the_replaced_atom_when_undoped_percent": 1.9}, "scattering_potential_for_electrons_eV_ang3": 40.0}, "agreement": "The methods agree on the number of free carriers. At the undoped lattice the gap narrows in HSE06, r²SCAN, TASK and LAK."}, "run_times": ["PBEsol relaxation of a doped cell in VASP, 6 runs (72 atoms): 251 to 387 s each on 8 vCPUs (AMD EPYC).", "r²SCAN relaxation of a doped cell in VASP (72 atoms): 735 s on 16 vCPUs (AMD EPYC).", "r²SCAN relaxation of a doped cell in VASP (72 atoms): 964 s on 32 vCPUs (Intel Xeon).", "r²SCAN stress of the doped cell in VASP (72 atoms): 724 s on 32 vCPUs (Intel Xeon).", "r²SCAN stress of the undoped cell in VASP (72 atoms): 501 s on 32 vCPUs (AMD EPYC).", "r²SCAN bands of the doped cell in VASP (72 atoms): 440 s on 32 vCPUs (AMD EPYC).", "r²SCAN bands of the undoped cell in VASP (72 atoms): 429 s on 32 vCPUs (AMD EPYC).", "TASK bands of the doped cell in VASP (72 atoms): 576 s on 32 vCPUs (Intel Xeon).", "TASK bands of the undoped cell in VASP (72 atoms): 455 s on 32 vCPUs (Intel Xeon).", "LAK bands of the doped cell in VASP (72 atoms): 489 s on 32 vCPUs (Intel Xeon).", "LAK bands of the undoped cell in VASP (72 atoms): 453 s on 32 vCPUs (Intel Xeon).", "HSE06 bands of the doped cell in VASP (72 atoms): 1,290 s on 32 vCPUs (AMD EPYC).", "HSE06 bands of the undoped cell in VASP (72 atoms): 1,860 s on 32 vCPUs (AMD EPYC)."]}